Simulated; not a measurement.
{"formula": "Cu2FeSnS4", "space_group": "P-42m", "property": "surface energy and work function", "of": {"face": "(0 0 1)", "termination": "half a plane of Cu, with 2 S at 1.25 Å beneath it as cut"}, "method": {"name": "r²SCAN on a slab", "program": "dft", "known_error": "In our r²SCAN tests on four faces of Fe and Ni, work functions were 0.25 to 1.0 eV too low, and Fe's mean surface energy matched measurement; other magnets' are untested."}, "notes": ["The slab was started in the crystal's magnetic order, and no other was tried at the face.", "The surface stress is rough: in our test on one face of a metal, it went from 0.8 to 1.9 N/m with the mesh and the thickness.", "The moments are sizes, for each element's outermost atoms, however deep those lie. Each is within a sphere whose radius is about 0.4 of its atom's shortest bond, so a change in that bond at the face changes the value by that alone.", "The cut leaves half of one plane on each side, and a face that ends in a whole plane can have very different values.", "The cut breaks 13.5 Cu–S (2.30 Å) bonds per nm², for the two new faces together.", "The slab is bare and stoichiometric. A learned potential (PET-OMat) chose its cut and starting positions, from which r²SCAN relaxed it. A reconstruction may have been missed, and no other thickness was tried.", "The values leave out spin–orbit coupling.", "The remaining notes are on the crystal's structure and ground state.", "r²SCAN can give a metal moments that are too large, or that the real one lacks, and can choose the wrong order."], "caution": "Some of these results are doubtful; see the notes after them.", "values": {"surface_energy_J_per_m2": 0.43, "work_function_eV": null, "tensile_surface_stress_averaged_over_directions_N_per_m": -0.1, "outer_atoms_move_out_from_slab_middle_A": {"Cu": -1.09}, "moment_within_spheres_of_topmost_atoms_μB": {"Fe": 3.26}, "their_moment_within_spheres_in_the_crystal_μB": {"Fe": 3.21}}, "structure": {"cell": {"a": 5.442, "c": 5.313}, "sites": [["Cu", "2e", 0.5, 0, 0], ["Fe", "1b", 0.5, 0.5, 0.5], ["Sn", "1c", 0, 0, 0.5], ["S", "4n", 0.2613, 0.2613, 0.2358]], "relaxed_in": "r²SCAN", "starting_structure": "a calculated one from the Materials Project", "slab": {"atoms": 32, "thickness_A": 10.6, "surface_cell": {"a": 7.7, "b": 7.7, "gamma": 90.0}}}, "ground_state": {"method": "r²SCAN", "program": "dft", "energy_above_hull_meV_per_atom": 19, "magnetic_order": "antiferromagnetic"}, "notes_on_the_results": {"notes": ["The crystal has next to no gap, but the slab has one of 0.32 eV, and its Fermi level is taken at the middle of that. So its levels are unreliable, and aren't given as values.", "Relaxing moves Cu atoms by up to 1.1 Å, so the values are of a face that has rearranged, and may no longer end as it was cut.", "The remaining notes are on the crystal's structure and ground state.", "The ground state's bands, in r²SCAN, touch or overlap only slightly, and that functional can close a real gap."]}, "run_times": {"this_property": ["The learned potential PET-OMat, first guess at the structure, which DFT may not use (16 atoms): 8 s on 4 vCPUs (AMD EPYC).", "The learned potential PET-OMat, screening and relaxations of candidate slabs, 4 runs: from 74 s (at most 96 atoms, 1 face) to 4.7 min (at most 96 atoms, 12 faces) on 16 vCPUs (AMD EPYC), summing to 9.3 min.", "r²SCAN relaxation in a fixed cell, 4 runs (spin-polarised, cell with vacuum): from 1.9 min (32 atoms, 25 k-points, 5 steps) to 5.8 min (64 atoms, 15 k-points, 6 steps) on 16 vCPUs (Intel Xeon), summing to 17 min.", "r²SCAN single point, 7 runs (spin-polarised): from 42 s (16 atoms, 792 k-points) to 9.6 min (64 atoms, 40 k-points, cell with vacuum) on 16 vCPUs, summing to 26 min.", "r²SCAN single point with band energies (32 atoms, 64 k-points, bands at 11 k-points, spin-polarised, cell with vacuum): 64 s on 16 vCPUs (AMD EPYC).", "Together these used 14 vCPU-hours.", "These runs were for 4 cuts of its faces together."]}}